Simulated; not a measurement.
{"formula": "Zr2NiGe2", "space_group": "C2/m", "property": "plasma frequency and Fermi velocity", "method": {"name": "r²SCAN", "program": "The DFT code and BoltzTraP2 26.3.1", "known_error": "In our tests on 28 metals, its plasma frequencies missed the measured ones by 13% in the median and were mostly too high, most of all in the magnets Fe and FeSn, at 1.7 and 2.6 times the measured."}, "notes": ["BoltzTraP2 interpolated the bands from 907 irreducible k-points. The sums over the Fermi surface are at 300 K, without spin–orbit coupling. The plasma frequency is Drude's, unscreened. All electrons are taken to have one mean free path λ, which isn't calculated. Correlations that make electrons heavier are left out."], "structure": {"cell": {"a": 9.91, "b": 3.953, "c": 9.698, "beta": 117.51}, "sites": [["Zr", "4i", 0.0017, 0, 0.1731], ["Zr", "4i", 0.1866, 0, 0.6056], ["Ni", "4i", 0.2839, 0, 0.1562], ["Ge", "4i", 0.3483, 0, 0.9376], ["Ge", "4i", 0.4734, 0, 0.6193]], "relaxed_in": "r²SCAN", "starting_structure": "a calculated one, made by putting other elements into a structure from the Materials Project or the Crystallography Open Database and relaxing it with the learned potential PET-OMat"}, "values": {"plasma_frequency_eV": 2.62, "rms_fermi_velocity_1e5_m_per_s": 2.62, "resistivity_times_mean_free_path_1e-16_ohm_m2": 23.9, "lowest_plasma_frequency_eV": 2.5, "highest_plasma_frequency_eV": 2.78, "resistivity_times_mean_free_path_along_best_axis_1e-16_ohm_m2": 22.0, "resistivity_times_mean_free_path_along_worst_axis_1e-16_ohm_m2": 25.1}, "ground_state": {"method": "r²SCAN", "program": "dft", "energy_above_hull_meV_per_atom": 18, "magnetic_order": "none"}, "notes_on_the_results": {"notes": ["The plasma frequency is 2.78 eV at 6° from [10−1], 2.57 at 7° from [101] and 2.50 along b, with a root mean square of 2.62. On their own k-mesh, these sums have 0.64 states per eV and atom at the Fermi level.", "The resistivity times λ is 22.0 × 10⁻¹⁶ Ω m² at 12° from the normal to the ab plane, 24.9 along b and 25.1 at 12° from a, with a harmonic mean of 23.9."]}, "run_times": {"this_property": ["r²SCAN single point with band energies, 5 runs (10 atoms, 288 k-points): from 16 s (bands at 134 k-points) to 26 s (bands at 907 k-points) on 16 vCPUs, summing to 1.7 min.", "BoltzTraP2, band interpolation and Boltzmann transport, 3 runs (10 atoms, 6 bands): from 2 s (134 irreducible k-points) to 6 s (907 irreducible k-points) on 4 vCPUs (AMD EPYC), summing to 11 s.", "Together these used 28 vCPU-minutes."]}}